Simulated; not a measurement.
{"formula": "SrZn2O3", "space_group": "Immm", "property": "Raman spectrum", "method": {"name": "harmonic modes at Γ, from force constants, Born charges and Raman tensors by perturbation theory in r²SCAN, with Placzek's formula for a powder's areas at 532 nm and 300 K, off resonance", "program": "The DFT code, with our own scripts for the modes, their symmetries and their areas", "known_error": "In our tests on 40 insulators, half of 110 measured Raman lines were met within 1.4%, and nine in ten within 7%; the line of largest area was the one that is measured strongest in 8 of 10 crystals (whose spectra we took from memory), and no efficiency was set against a measured one."}, "notes": ["Strongest means of largest area. Widths aren't calculated, and a narrow line may stand taller.", "Only a few kinds of bond are examined in naming a mode's motion, so it may also stretch others.", "The remaining notes are on the crystal's structure and ground state.", "The gap of an oxide of Zn, Cd, In or tetravalent Sn in r²SCAN is often half the real one."], "caution": "Some of these results are doubtful; see the notes after them.", "values": {"lines_allowed_by_symmetry": 6, "strongest_line_cm-1": 383, "strongest_line_percent_of_area": 55, "strongest_line_efficiency_1e-9_per_cm_per_sr": 29, "total_efficiency_1e-9_per_cm_per_sr": 52, "lines": [{"frequency_cm-1": 156, "symmetry": "B2g", "area_percent_of_strongest": 12, "kinetic_energy_and_motion": "Zn 96%"}, {"frequency_cm-1": 184, "symmetry": "B3g", "area_percent_of_strongest": 10, "kinetic_energy_and_motion": "Zn 99%"}, {"frequency_cm-1": 252, "symmetry": "Ag", "area_percent_of_strongest": 1, "kinetic_energy_and_motion": "Zn 98%"}, {"frequency_cm-1": 383, "symmetry": "Ag", "area_percent_of_strongest": 100, "kinetic_energy_and_motion": "O 98%"}, {"frequency_cm-1": 420, "symmetry": "B2g", "area_percent_of_strongest": 58, "kinetic_energy_and_motion": "O 96%; stretches Zn–O"}, {"frequency_cm-1": 473, "symmetry": "B3g", "area_percent_of_strongest": "<1", "kinetic_energy_and_motion": "O 99%; stretches Zn–O"}], "optical_modes_by_where_symmetry_allows_them": {"Raman": "2Ag + 2B2g + 2B3g", "infrared": "3B1u + 3B2u + 3B3u"}, "mean_electronic_permittivity": 4.14}, "structure": {"cell": {"a": 3.322, "b": 4.261, "c": 10.433}, "sites": [["Sr", "2a", 0, 0, 0], ["Zn", "4i", 0, 0, 0.3119], ["O", "2c", 0.5, 0.5, 0], ["O", "4j", 0.5, 0, 0.1986]], "relaxed_in": "r²SCAN", "starting_structure": "a calculated one from the Open Quantum Materials Database"}, "ground_state": {"method": "r²SCAN", "program": "dft", "energy_above_hull_meV_per_atom": 33, "magnetic_order": "none"}, "notes_on_the_results": {"notes": ["In the vibration at 383 cm⁻¹, with the largest move of an atom taken as 0.1 Å, the first-order changes of length include −0.01 to +0.06 Å for Zn–O (1.96 to 2.13 Å long, and changing most at 2.04) and −0.08 to 0.00 Å for Sr–O (2.66 to 2.70 Å long, and changing most at 2.66).", "For the three strongest lines, the sites with at least 15% of the kinetic energy are: O2 (98%) in the Ag line at 383 cm⁻¹; O2 (96%) in the B2g line at 420 cm⁻¹; Zn (96%) in the B2g line at 156 cm⁻¹. An element's sites are numbered in the structure's order.", "With a least direct gap of only 2.53 eV in r²SCAN, the Raman strengths are rough, and in our test a gap of 1.2 eV gave ZnO the wrong strongest line. They grow fast as a gap narrows, so any error in the gap shows in them, and a laser of 2.33 eV that is near the real gap, or above it, gives other strengths, by resonance.", "A separate calculation of its harmonic spectrum, by frozen waves, found no imaginary mode at its own wavevectors."]}, "run_times": {"this_property": ["r²SCAN DFPT Γ-point phonons, permittivity and Born charges with their ground state (6 atoms, 200 k-points, further k-points of its own for the field's response): 13 s on 16 vCPUs (AMD EPYC).", "r²SCAN DFPT Raman tensors and χ⁽²⁾ with their ground state (6 atoms, 7×7×7 k-mesh, 10×10×10 k-mesh for the density and further k-points of its own for the field's response): 40 s on 16 vCPUs (AMD EPYC).", "Together these used 14 vCPU-minutes."]}}